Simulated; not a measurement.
{"formula": "Cs6Co3Br14", "space_group": "P1", "property": "relaxed structure and formation energy", "method": {"name": "r²SCAN+U+rVV10 (U = 2.3 eV on Co)", "program": "dft", "known_error": "On oxides and halides with a U in our tests, it missed measured formation enthalpies by 0.03 eV per atom and volumes by 2% on average. Its competing phases and elements may have used any of our builds. Put on one zero, their energies agreed within 0.13 meV per atom in nine of ten, but about one magnetic run in fifty ended in another state."}, "notes": ["A learned potential took the relaxation's first steps, and DFT finished it. No distortion of lower symmetry was looked for, except any that an order of spins or orbitals brings, so the crystal may be unstable against one.", "The hull is built from a list of measured and predicted phases of these elements, in the same method. Most of those were relaxed by a learned potential and then loosely by DFT, which in a few left the potential's cell as it was.", "The energies of the metals with a U, and of O₂, F₂ and Cl₂, each have a shift that is fitted to measured formation enthalpies.", "A label such as Cs1 counts that element's sites, in the structure's order.", "The formation energy is relative to bcc Cs, Co's fitted energy and solid Br₂.", "Our list of phases has no other structure of this formula, so none was compared.", "r²SCAN+U+rVV10 can choose the wrong magnetic order, or give one to a crystal that really has none.", "With a U, an order of the d orbitals can distort a crystal far more than it really does."], "caution": "Some of these results are doubtful; see the notes after them.", "values": {"formation_energy_eV_per_atom": -1.288, "energy_above_hull_meV_per_atom": 104, "band_gap_eV": 0.0, "states_at_fermi_level_per_eV_per_atom": null, "unenhanced_sommerfeld_coefficient_mJ_per_K2_per_mol_of_atoms": null, "density_g_per_cm3": 3.99, "volume_Å3_per_atom": 37.87, "magnetic_order": "ferromagnetic", "kind_of_order_is_decided_in_this_method": false, "net_moment_μB_per_formula_unit": 7.0, "dimensions_of_bonding": 3, "is_polar": true, "nearest_neighbours_Å": {"Co–Br": 2.38, "Cs–Br": 3.51}, "neighbours": {"Cs1, Cs2, Cs4 and Cs5": "8 Br at 3.51 to 3.97 Å", "Cs3": "8 Br (7 at 3.54 to 3.72 and 1 at 4.30 Å) [1 more Br at 4.57 Å]", "Cs6": "9 Br (8 at 3.55 to 3.90 and 1 at 4.40 Å) and 3 Co (1 at 4.41, 1 at 4.42 and 1 at 4.48 Å) [1 more Br at 4.72 Å]", "Co1 and Co3": "4 Br at 2.38 to 2.41 Å [CoBr₄ tetrahedron, angles 100 to 117°]", "Co2": "6 Br at 2.45 to 2.69 Å [CoBr₆ octahedron, angles 87 to 94°]", "Br1, Br2, Br3, Br8 and Br9": "1 Co at 2.45 to 2.69 Å and 4 Cs at 3.55 to 3.90 Å", "Br4 and Br10": "1 Co at 2.41 to 2.45 Å and 4 Cs (3 at 3.56 to 3.72 and 1 at 4.30 to 4.40 Å)", "Br5, Br6, Br7, Br11, Br12, Br13 and Br14": "1 Co at 2.38 to 2.41 Å and 3 Cs at 3.51 to 3.97 Å"}, "lowest_mixture_of_other_formulas": [{"formula": "Cs2CoBr4", "space_group": "Pnma", "share_of_atoms": 0.609, "formation_energy_eV_per_atom": -1.516, "structure_is_from": "the Materials Project"}, {"formula": "CsCoBr3", "space_group": "P6_3/mmc", "share_of_atoms": 0.217, "formation_energy_eV_per_atom": -1.277, "structure_is_by_analogy": true}, {"formula": "CsBr3", "space_group": "Pnma", "share_of_atoms": 0.174, "formation_energy_eV_per_atom": -1.102, "structure_is_from": "the Materials Project"}], "energy_above_that_mixture_meV_per_atom": 104}, "structure": {"cell": {"a": 6.299, "b": 12.345, "c": 12.4, "alpha": 64.79, "beta": 87.86, "gamma": 86.71}, "sites": [["Cs", "1a", 0, 0, 0], ["Cs", "1a", 0.0014, 0.4694, 0.4117], ["Cs", "1a", 0.0541, 0.6082, 0.9165], ["Cs", "1a", 0.5313, 0.2247, 0.14], ["Cs", "1a", 0.5442, 0.699, 0.5554], ["Cs", "1a", 0.5684, 0.0963, 0.6292], ["Co", "1a", 0.0915, 0.0007, 0.4353], ["Co", "1a", 0.2752, 0.3478, 0.7739], ["Co", "1a", 0.5503, 0.6979, 0.1164], ["Br", "1a", 0.0422, 0.2988, 0.9741], ["Br", "1a", 0.0505, 0.2339, 0.7062], ["Br", "1a", 0.0608, 0.5392, 0.6644], ["Br", "1a", 0.1626, 0.8857, 0.6447], ["Br", "1a", 0.1722, 0.6977, 0.143], ["Br", "1a", 0.1805, 0.2039, 0.3819], ["Br", "1a", 0.2355, 0.9199, 0.3007], ["Br", "1a", 0.4855, 0.156, 0.8862], ["Br", "1a", 0.5016, 0.4034, 0.5713], ["Br", "1a", 0.512, 0.4556, 0.8424], ["Br", "1a", 0.6252, 0.8233, 0.9092], ["Br", "1a", 0.6646, 0.4936, 0.1662], ["Br", "1a", 0.6903, 0.7795, 0.243], ["Br", "1a", 0.721, 0.994, 0.4071]], "relaxed_in": "r²SCAN+U+rVV10 (U = 2.3 eV on Co)", "before_relaxation": {"source": "a calculated one from the Alexandria database", "space_group": "P3", "cell": {"a": 12.793, "c": 7.085}, "sites": [["Cs", "3d", 0.0334, 0.4593, 0], ["Cs", "3d", 0.2981, 0.2076, 0.5149], ["Co", "1a", 0, 0, 0.0761], ["Co", "1b", "1/3", "2/3", 0.5656], ["Co", "1c", "2/3", "1/3", 0.7516], ["Br", "1a", 0, 0, 0.7417], ["Br", "1b", "1/3", "2/3", 0.2312], ["Br", "3d", 0.0619, 0.1976, 0.1896], ["Br", "3d", 0.2023, 0.7338, 0.6797], ["Br", "3d", 0.4877, 0.2721, 0.9492], ["Br", "3d", 0.5482, 0.1544, 0.5551]]}}, "notes_on_the_results": {"notes": ["The crystal's relaxation began in space group P3 with 23 atoms in the primitive cell, and didn't keep that symmetry.", "The magnetic order is undecided, since the lowest states are too close to rank with confidence.", "Occupations of the d shells' natural orbitals, out of 1 for each spin, with U = 2.3 eV on Co: Co3, majority 1.00 × 4, 0.98 and minority 0.99 × 2, 0.13, 0.12 × 2; Co1, majority 1.00 × 4, 0.97 and minority 0.99 × 2, 0.14, 0.13, 0.11; Co2, majority 1.00 × 3, 0.99, 0.84 and minority 1.00 × 2, 0.25, 0.19, 0.05.", "The electrons with a U may settle in several states, and this is the lowest that a search found in this cell. The orbitals with a U have less symmetry than the starting structure, and the atoms were free to follow.", "Its Fermi level lies about 0.3 eV below a gap of about 2.1 eV, with 2 holes between them for every 23 atoms.", "The crystal comes out as a metal with its U, which suits insulators: a U favours moments, and an order of charges or orbitals that would open a gap can be missed.", "In r²SCAN+U+rVV10, a start from 1 μB on Co relaxes to a state with 0.1 μB on at least one such atom. That lies 7.6 meV per atom above the state to which high parallel spins relax, and its other orders weren't searched. The balance between spin states depends strongly on the U, so the real crystal may be in another.", "No value is given for the states at the Fermi level or the Sommerfeld coefficient, since the states vary too steeply with energy there for an average to describe them."]}, "run_times": {"relaxation_and_ground_state": ["The learned potential PET-OMat, first guess at the structure, which DFT may not use (23 atoms): 7 s on 4 vCPUs (AMD EPYC).", "r²SCAN+U+rVV10 single point, 9 runs: from 65 s (23 atoms, 24 k-points, spin-polarised, light settings) to 9.3 min (23 atoms, 16 k-points, spin-polarised) on 16 vCPUs, summing to 24 min.", "r²SCAN+U+rVV10 search for the lowest filling of the orbitals, 3 runs (23 atoms, spin-polarised, light settings): from 38 min to 57 min (both of those: 3 k-points) on 4 vCPUs (Intel Xeon), summing to 2.3 h.", "r²SCAN+U+rVV10 search for the lowest filling of the orbitals (46 atoms, 4 k-points, spin-polarised, light settings): 5.2 min on 16 vCPUs (Intel Xeon).", "r²SCAN+U+rVV10 single point, 34 runs (spin-polarised): from 15 s (23 atoms, 24 k-points, light settings) to 3.4 min (23 atoms, 16 k-points) on 16 vCPUs, summing to 36 min.", "r²SCAN+U+rVV10 relaxation, 12 runs (spin-polarised): from 80 s (23 atoms, 45 k-points, 2 steps) to 51 min (46 atoms, 64 k-points, 18 steps) on 16 vCPUs, summing to 2.9 h.", "r²SCAN+U+rVV10 single point with band energies, 2 runs (23 atoms, 112 k-points, spin-polarised): 5.6 min (bands at 39 k-points) and 8.7 min (bands at 184 k-points) on 16 vCPUs (Intel Xeon).", "r²SCAN+U+rVV10 relaxation (23 atoms, 45 k-points, spin-polarised, 7 steps): 4.2 min on 16 vCPUs (Intel Xeon).", "Together these used 79 vCPU-hours."]}}